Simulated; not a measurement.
{"formula": "Pd8SnP2", "space_group": "C2/m", "property": "electric field gradients and quadrupole couplings", "method": {"name": "r²SCAN", "program": "dft", "known_error": "In our tests on 74 crystals, 83 quadrupole couplings of various elements lay typically 10% from the measured ones, and within 25% four times in five, though small ones can be far off."}, "notes": ["The gradients are for atoms at rest. Vzz is the tensor's principal value of largest size. A site's number counts its element's sites in the structure's order.", "Spin–orbit coupling is left out, which can move the gradients at and beside Sn. In our tests it moved some heavy elements' by next to nothing, and Bi's in Bi₂Se₃ by over half."], "caution": "Some of these results are doubtful; see the notes after them.", "values": {"sites": {"Pd1": {"Vzz_1e21_V_per_m2": null}, "Pd2": {"Vzz_1e21_V_per_m2": null}, "Pd3": {"Vzz_1e21_V_per_m2": null}, "Sn": {"Vzz_1e21_V_per_m2": 7.36, "asymmetry": 0.23}, "P": {"Vzz_1e21_V_per_m2": -1.63, "asymmetry": 0.19, "Vzz_axis": "at 22° to its shortest bond (to Pd)"}}}, "structure": {"cell": {"a": 7.372, "b": 10.797, "c": 4.377, "beta": 104.65}, "sites": [["Pd", "4g", 0, 0.2485, 0], ["Pd", "4i", 0.3818, 0, 0.1899], ["Pd", "8j", 0.1949, 0.1315, 0.5907], ["Sn", "2a", 0, 0, 0], ["P", "4h", 0, 0.3228, 0.5]], "relaxed_in": "r²SCAN", "starting_structure": "a calculated one from the Alexandria database"}, "ground_state": {"method": "r²SCAN", "program": "dft", "energy_above_hull_meV_per_atom": 21, "magnetic_order": "none"}, "notes_on_the_results": {"notes": ["In 10²¹ V/m², Vzz comes out as −3.5 (asymmetry 0.19) at Pd1, −6.58 (asymmetry 0.49) at Pd2 and +2.48 (asymmetry 0.45) at Pd3. That isn't given as a value, since it's what is left of large parts that cancel, on which our codes have disagreed.", "By Löwdin's projections, P's p orbital along the axis of Vzz holds 1.20 electrons, and the two across it 1.17 each on average. These counts move charge from anions to cations, so they compare only between sites with like neighbours, and to about 0.03 electron. In our tests an imbalance of under 0.2 electron followed the gradient poorly.", "At Sn, a coarser mesh of k-points may change the gradient by up to a quarter, or by 0.04 × 10²¹ V/m² where it is small."]}, "run_times": {"this_property": ["r²SCAN single point with electric field gradients, 2 runs (11 atoms): 16 s (588 k-points) and 24 s (1,215 k-points) on 16 vCPUs (AMD EPYC).", "r²SCAN single point (11 atoms, 588 k-points): 21 s on 16 vCPUs (AMD EPYC).", "Together these used 16 vCPU-minutes."]}}